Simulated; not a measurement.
{"formula": "NaBO2", "space_group": "R-3c", "property": "dielectric response", "method": {"name": "r²SCAN perturbation theory, at 0 K", "program": "dft", "known_error": "In our tests against measurements, in r²SCAN, electronic permittivities of main-group and closed-shell compounds were typically 4% too high (65 crystals), and static ones under 20 were 4% off (85, mostly measured at room temperature)."}, "notes": ["The indices and the reflectance, at normal incidence, hold well below the gap and above the vibrations, and the polarisability is by Clausius and Mossotti's relation. A single permittivity is a mean over directions, and the single index and the reflectance follow from the mean electronic permittivity. The principal indices are listed lowest first, and the birefringence is their spread.", "Tensors have x along a and y in the plane of a and b, and a Born tensor is that of the atom at its site's listed position, with a row for each direction of the field. An element's sites are numbered in the structure's order.", "The listed frequencies are harmonic, at Γ and transverse, with each degenerate set given once. Stability away from Γ wasn't calculated.", "The remaining notes are on the crystal's structure and ground state.", "The gap in r²SCAN is typically 20 to 30% too narrow, by our tests."], "values": {"static_permittivity": 6.77, "electronic_permittivity": 2.37, "ionic_permittivity": 4.4, "refractive_index": 1.54, "principal_refractive_indices": [1.468, 1.576, 1.576], "birefringence": 0.109, "reflectance_below_the_gap": 0.045, "electronic_polarisability_Å3_per_formula_unit": 3.22, "static_permittivity_tensor": [[7.11, 0, 0], [0, 7.11, 0], [0, 0, 6.11]], "electronic_permittivity_tensor": [[2.48, 0, 0], [0, 2.48, 0], [0, 0, 2.15]], "born_charges_e": [{"site": "Na", "mean": 1.1, "tensor": [[1.06, 0, 0], [0, 1.21, 0.03], [0, 0, 1.04]]}, {"site": "B", "mean": 1.91, "tensor": [[2.85, 0, 0], [0, 2.09, -0.01], [0, -0.01, 0.79]]}, {"site": "O1", "mean": -1.52, "tensor": [[-2.26, 0, 0], [0, -1.21, -0.04], [0, 0, -1.08]]}, {"site": "O2", "mean": -1.49, "tensor": [[-1.27, 0, 0], [0, -2.47, -0.02], [0, 0, -0.75]]}], "infrared_active_frequencies_cm-1": [61, 125, 149, 159, 180, 182, 224, 236, 239, 368, 479, 611, 696, 711, 963, 1096, 1245, 1456], "permittivity_that_each_adds": [0.4, 1.44, 0.0, 0.21, 0.24, 0.28, 0.37, 0.1, 0.83, 0.03, 0.0, 0.0, 0.1, 0.0, 0.0, 0.0, 0.22, 0.19], "other_optical_frequencies_cm-1": [98, 110, 133, 136, 146, 148, 165, 193, 203, 206, 217, 231, 250, 391, 474, 611, 625, 627, 681, 756, 774, 774, 974, 1096, 1211, 1475, 1580, 1582], "highest_polar_longitudinal_frequency_cm-1": 1561}, "measured": ["Measured: refractive index 1.57 (at 589 nm, middle principal value).", "Measured: refractive index 1.461 (at 589 nm, least principal value)."], "structure": {"cell": {"a": 11.861, "c": 6.346}, "sites": [["Na", "18e", 0.4376, 0, 0.25], ["B", "18e", 0.1213, 0, 0.25], ["O", "18e", 0.2315, 0, 0.25], ["O", "18e", 0.8834, 0, 0.25]], "relaxed_in": "r²SCAN", "starting_structure": "a calculated one from the Materials Project"}, "ground_state": {"method": "r²SCAN", "program": "dft", "energy_above_hull_meV_per_atom": 0, "magnetic_order": "none"}, "notes_on_the_results": {"notes": ["Of the 4.40 that the ions add to the mean permittivity, 1.44 comes from the vibration at 125 cm⁻¹ (kinetic energy 86% Na and 11% O), 0.83 from that at 239 cm⁻¹ (70% Na and 27% O) and 0.40 from that at 61 cm⁻¹ (83% O and 11% B). The polar vibrations' mean frequency, weighted by what each adds and taken over inverse squares, is 133 cm⁻¹.", "The lowest optical vibration's kinetic energy is 83% O and 11% B, and the highest one's 73% B and 27% O.", "The structure's symmetry forbids piezoelectricity."]}, "run_times": {"this_property": ["r²SCAN DFPT Γ-point phonons, permittivity and Born charges with their ground state (24 atoms, 54 k-points, further k-points of its own for the field's response): 36 s on 16 vCPUs (AMD EPYC)."]}}